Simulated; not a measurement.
{"formula": "ZrZnIn", "space_group": "Amm2", "property": "orbital make-up of the electronic states", "method": {"name": "r²SCAN, with Löwdin's projections of the states", "program": "our DFT code", "known_error": "In our tests on 61 crystals, our DFT code and VASP agreed within 0.05 eV on a centre and 1 point on a share nine times in ten, but another choice of orbitals often changes a share by 10 to 60% of itself, and typically moves a centre by 0.1 eV, or by 0.3 for an early metal's d and 0.7 for a metal's p."}, "notes": ["Our DFT code projects the states on free atoms' orbitals, made orthogonal by Löwdin's method, and our own script averages over energy, so counts and shares are approximate.", "A shell's centre is the mean energy of the middle 80% of its filled states, over all its element's atoms, and its marks are the means around their 10% and 90% points. Its count includes its share of the bonds, so a formally empty shell has one too.", "In our tests against measurement (in arXiv:1505.05245 and arXiv:2007.11150), r²SCAN put the d states of Zn and Cd 1.6 to 3.2 eV too high.", "Energies are from the Fermi level, and states are counted down to −17 eV. A shell may have gaps between its marks, so its centre is a mean and needn't be a level. Weight in a distant band can pull a mark far out, and the centre too.", "Densities of states are of both spins, and are converged to about 5%, except beside narrow peaks and in dips. Those at the Fermi level are averaged over about 0.1 eV, so beside a steep edge they take in its tail.", "The rest of the states lies in shells that aren't named, such as most elements' outer s, or in no orbital, as between the atoms. Most metals' empty p shells aren't projected on, so their neighbours' counts and shares take in part of that weight.", "These states are calculated without spin–orbit coupling, which would split In 5p."], "structure": {"cell": {"a": 4.356, "b": 4.11, "c": 13.188}, "sites": [["Zr", "2a", 0, 0, 0], ["Zr", "2a", 0, 0, 0.3151], ["Zn", "2a", 0, 0, 0.6523], ["Zn", "2b", 0.5, 0, 0.4861], ["In", "2b", 0.5, 0, 0.1541], ["In", "2b", 0.5, 0, 0.8361]], "relaxed_in": "r²SCAN", "starting_structure": "a calculated one from the Alexandria database"}, "values": {"filled_shells": {"Zr 4d": {"electrons_per_atom": 3.4, "centre_eV": -1.64, "lower_mark_eV": -5.1, "upper_mark_eV": -0.3}, "Zn 3d": {"electrons_per_atom": 9.9, "centre_eV": -7.25, "lower_mark_eV": -7.4, "upper_mark_eV": -7.0}, "In 5s": {"electrons_per_atom": 1.2, "centre_eV": -5.93, "lower_mark_eV": -8.4, "upper_mark_eV": -2.7}, "In 5p": {"electrons_per_atom": 2.5, "centre_eV": -2.93, "lower_mark_eV": -6.8, "upper_mark_eV": -0.8}}, "states_at_the_fermi_level_per_eV_per_atom": 0.43, "mean_states_per_eV_per_atom_in_ranges_from_the_fermi_level": {"−1.5 to 0 eV": 0.69, "−0.3 to 0 eV": 0.45, "0 to 0.3 eV": 0.44, "0 to 1.5 eV": 0.39}, "shares_at_the_fermi_level_percent": {"Zr 4d": 69, "In 5p": 18, "Zn 3d": 1, "In 5s": 1, "the rest": 11}, "states_at_the_fermi_level_per_eV_per_atom_of_its_element": {"Zr 4d": 0.89, "Zn 3d": 0.012, "In 5s": 0.011, "In 5p": 0.23}}, "ground_state": {"method": "r²SCAN", "program": "our DFT code", "energy_above_hull_meV_per_atom": 43, "magnetic_order": "none"}, "notes_on_the_results": {"notes": ["Within 1.5 eV of the Fermi level the density of states, per eV and atom and averaged over about 0.1 eV, is highest (0.93) at the lower end of that range. Within 1.5 eV of the Fermi level it is lowest (0.26) at +1.05 eV.", "The remaining notes are on the crystal's structure and ground state.", "Another structure of this formula, one from OQMD in space group Cmmm, lies 15 meV per atom below the crystal."]}, "run_times": {"this_property": ["Our DFT code, r²SCAN single point with density of states (6 atoms, 648 k-points, 4,335-point k-mesh for the density of states): 77 s on 16 vCPUs (Intel Xeon)."]}}